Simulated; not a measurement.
{"formula": "K4LaNp3Te8", "space_group": "R-3m", "property": "magnetic ordering temperature, exchange couplings and magnons", "method": {"name": "r²SCAN+rVV10 fit to collinear orders' energies, with a classical Monte Carlo", "program": "The DFT code and UppASD 6.0.2", "known_error": "Our tests had too few crystals with such spins to give its error."}, "notes": ["The couplings are from the energies of collinear orders, with the relaxed crystal held. 11 runs were made, in cells of up to 32 atoms. The k-meshes have 8 to 16 points.", "The Curie–Weiss temperature is much rougher than an ordering temperature, and can have the wrong sign where couplings compete.", "With the same couplings, quantum spins S would have mean-field and Curie–Weiss temperatures (S + 1)/S times as large as these classical ones.", "The remaining notes are on the crystal's structure and ground state.", "A partly filled 5f shell has several states in r²SCAN, and a calculation can end in one that is up to 0.1 eV per atom above the lowest, with another gap and another ranking of the magnetic orders.", "The ground state's moments on neptunium are the spins alone, without the orbital moments that spin–orbit coupling brings. The real moments on neptunium, and their order, may be quite different, or they may vanish.", "The ground state's two gaps alone don't show whether spin–orbit coupling has inverted the bands.", "With moments on an open 5f shell, the gap in r²SCAN+rVV10 was typically one to two thirds of HSE06's in our tests, both without spin–orbit coupling, which may narrow them.", "With spin–orbit coupling a gap in r²SCAN+rVV10 is usually too narrow, unless the bands are inverted, so it needn't be nearer the real one than the gap without.", "r²SCAN+rVV10 can choose the wrong magnetic order, or give one to a crystal that really has none."], "caution": "Some of these results are doubtful; see the notes after them.", "structure": {"cell": {"a": 9.219, "c": 24.259}, "sites": [["K", "3a", 0, 0, 0], ["K", "9e", 0.5, 0, 0], ["La", "3b", 0, 0, 0.5], ["Np", "9d", 0.5, 0, 0.5], ["Te", "6c", 0, 0, 0.2388], ["Te", "18h", 0.1647, 0.8353, 0.0939]], "relaxed_in": "r²SCAN+rVV10", "starting_structure": "a calculated one from the Alexandria database"}, "values": {"curie_temperature_K": null}, "ground_state": {"method": "r²SCAN+rVV10", "program": "dft", "energy_above_hull_meV_per_atom": 0, "magnetic_order": "ferromagnetic"}, "notes_on_the_results": {"notes": ["Because of the f moments of Np, none of the figures below is given as a value.", "They are fitted to E = −Σ J e·e over pairs of unit vectors, so a positive J favours parallel spins. There are 5 couplings, out to 9.2 Å, which take in those of longer bonds. Of the couplings, 4 are too small to tell from none, and taken as none. The fit misses the energies by 0.38 meV per spin, where those energies span 8.4 meV per spin. So large a misfit could hide weak couplings that matter, so the results are rough. The spins are Np 4.0 μB, by the orders' net moments. Spin–orbit coupling is left out, and the functional describes the f moments of Np badly, so what follows may be far from the truth.", "The chief couplings in meV, each with the first atom's number of such neighbours: Np–Np +2.83 (4 at 4.61 Å).", "All of one atom's couplings add up to: Np +11.3 meV.", "In the model this order is stable against every small turn, so no spiral, canting or other order lies lower.", "In a classical Monte Carlo (UppASD) it orders at 17 K, against 44 K in mean field. In one direction its order has next to no stiffness, since its layers or chains are hardly coupled or since couplings cancel, and a lone layer or chain of such spins never quite orders. So the Monte Carlo's figure is only an estimate: the temperature at which the order spreads across the finite sample that was simulated, or across one of its layers. Whether and where the real crystal orders would depend on its anisotropy and on quantum fluctuations, which are left out. The Curie–Weiss temperature is +44 K for these classical spins.", "Magnons, by UppASD's linear spin-wave theory without anisotropy: their band is 8.5 meV wide, and some spins twist almost freely, at least in one direction, so no stiffness is given for the long waves."]}, "run_times": {"this_property": ["r²SCAN+rVV10 single point, 2 runs (16 atoms, 16 k-points, spin-polarised): 12 to 21 min each on 4 vCPUs (Intel Xeon).", "r²SCAN+rVV10 single point, 9 runs (32 atoms, spin-polarised): from 5.5 min (16 k-points) to 25 min (8 k-points) on 16 vCPUs, summing to 2.2 h.", "UppASD, classical Heisenberg Monte Carlo temperature scan with the model's ground state and spin waves (3 spins and 6 couplings per cell, supercells of some thousands of spins): 51 s on 16 vCPUs (AMD EPYC).", "Together these used 37 vCPU-hours."]}}